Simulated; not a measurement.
{"formula": "Sr2ZnMoO6", "space_group": "I4/m", "property": "refractive index and optical absorption", "method": {"name": "r²SCAN by independent particles, moved to HSE06's gap, without excitons, local fields, phonons or spin–orbit coupling", "program": "dft", "known_error": "In our tests on 54 crystals with direct gaps over 1.2 eV, it missed the refractive index measured below the gap by 3% on average, while Abbe numbers were about a quarter too high, and absorption near the edge was often only half the measured."}, "notes": ["The onsets share the error of HSE06's gap. In our tests on 25 oxides of early transition metals to which it gave 2 to 4 eV, HSE06 missed the measured gap, mostly an edge of absorption, by 0.4 eV on average, and was usually too wide.", "Coordinates of k are in the reciprocal axes of the conventional cell.", "The remaining notes are on the crystal's structure and ground state.", "The gap in r²SCAN is typically 20 to 30% too narrow, by our tests."], "values": {"refractive_index_at_long_wavelengths": 2.21, "electronic_permittivity": 4.89, "refractive_index_at_589_nm": 2.31, "refractive_index_at_589_nm_by_polarisation": {"across c": 2.31, "along c": 2.3}, "birefringence_at_long_wavelengths": 0.003, "birefringence_at_589_nm": 0.009, "abbe_number": 17, "onset_of_direct_absorption_at_1_per_μm_eV": 3.79, "onset_above_band_gap_eV": 0.14, "onset_of_direct_absorption_at_10_per_μm_eV": 3.9, "direct_absorption_at_589_nm_per_μm": 0, "efficiency_of_an_ideal_solar_cell_0.5_μm_thick_by_direct_absorption_percent": 0.3}, "structure": {"cell": {"a": 5.562, "c": 8.019}, "sites": [["Sr", "4d", 0, 0.5, 0.25], ["Zn", "2a", 0, 0, 0], ["Mo", "2b", 0, 0, 0.5], ["O", "4e", 0, 0, 0.2607], ["O", "8h", 0.2188, 0.3021, 0]], "relaxed_in": "r²SCAN", "starting_structure": "a measured one from the Crystallography Open Database"}, "ground_state": {"method": "r²SCAN", "program": "dft", "energy_above_hull_meV_per_atom": 3, "magnetic_order": "none"}, "notes_on_the_results": {"notes": ["Every transition is moved up by 1.03 eV, which makes the least direct gap 3.79 eV, as in HSE06. The band gap in HSE06 is 3.65 eV, and without phonons nothing is absorbed between the two.", "The transition across r²SCAN's least direct gap, at the zone-boundary point k = (0.5, 0, 0.5), is weak: its Kane energy 2|p|²/m is 0.58 eV, as a mean over polarisations (0.79 across c and 0.14 along c). The first transition at that point whose mean Kane energy is 1 eV or more lies 1.28 eV higher.", "The polarisations' onsets lie close together: their spread, from where one reaches 1 per μm to where all do, is 0.02 eV.", "Up to 11 eV, the mean ε₂, smoothed, has peaks of 8.3 at 5.3 eV and 5.1 at 9.9 eV."]}, "run_times": {"this_property": ["HSE06 single point with band energies (10 atoms, 4×4×4 k-mesh, bands at 4 k-points): 23 s on 16 vCPUs (AMD EPYC).", "r²SCAN single point with independent-particle optics, 2 runs (10 atoms, 5×5×5 k-mesh): 5 s (1 k-point for the optics, 31 empty bands) and 55 s (44 empty bands) on 4 vCPUs (AMD EPYC).", "Together these used 10 vCPU-minutes."]}}